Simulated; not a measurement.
{"formula": "KCl", "space_group": "Fm-3m", "property": "the optical frequencies, with the atoms that move in each", "method": {"name": "lattice dynamics at Γ, starting from the crystal as relaxed in optB86b-vdW", "program": "VASP 6.6.1", "run_in": "optB86b-vdW", "as_run": ["VASP calculated the vibrations at Γ from displacements in optB86b-vdW, for the relaxed crystal."], "in_general": "The harmonic frequencies at the zone centre of the primitive cell are calculated in the ground state's own method and magnetic order, for a metal or an insulator. They leave out the longitudinal shift, anharmonicity and the rest of the zone, so they can't show that a crystal is stable. Against 15 or more crystals' measurements, r²SCAN's and HSE06's highest frequency was typically 2 or 3% off, more if soft. Our DFT code gives the force constants, or VASP the forces on displaced atoms, from which our own scripts take them. The scripts impose the crystal's symmetry and the acoustic sum rule, and find the modes."}, "notes": ["VASP calculated the vibrations at Γ from displacements in optB86b-vdW, for the relaxed crystal."], "values": {"lowest_optical_vibration_at_Γ_in_cm⁻¹": 150, "highest_vibration_at_Γ_without_the_longitudinal_shift_in_cm⁻¹": 150}, "structure": {"cell": {"a": 6.25}, "sites": [["K", "4a", 0, 0, 0], ["Cl", "4b", 0.5, 0.5, 0.5]], "relaxed_in": "optB86b-vdW", "starting_structure": "a measured one from the Crystallography Open Database"}, "notes_on_the_results": {"notes": ["Optical vibrations at Γ in cm⁻¹: 150 (×3). Its kinetic energy is 52% Cl and 48% K. In a polar crystal these are the transverse frequencies.", "Each element's frequency in cm⁻¹, if one of its atoms moved in every primitive cell, all in step, with the other atoms held, as a root mean square over sites and directions: K 103 and Cl 108. The root mean square of all the frequencies at Γ, with the three acoustic ones as zero, is 106 cm⁻¹."]}, "run_times": {"this_calculation": ["VASP, optB86b-vdW forces in one displaced cell for Γ phonons, 2 runs (2 atoms, 5×5×5 k-mesh): 21 s each on 16 vCPUs (Intel Xeon)."]}}